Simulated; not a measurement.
{"fragment": "Zr(CH3O)(MeCp)2(CH2)", "formula": "ZrC14H19O", "abbreviations": {"MeCp": "methylcyclopentadienyl, C6H7"}, "face": "ZrSi₂(021)", "about": "Part of a network of reactions for the thermal atomic layer deposition of ZrSi2 on itself. The slab was cut from the crystal at rev-vdW-DF2's lattice (a = 3.698, b = 14.789, c = 3.674 Å), and is 8.9 Å thick, with its lowest 56% of atoms held and Si outermost. In rev-vdW-DF2 it had the lowest surface energy, by only 2.8%, of 36 endings of 9 low-index faces that aren't polar, each in its smallest cell, at chemical potentials midway between those of the film's equilibria with its two neighbouring solids. In rev-vdW-DF2's tests of this slab with Cl, CO and an adatom, a finer k-mesh than the energies' moved an energy of adsorption by up to 0.02 eV (1.3%), a wider cell (where the site was the same) by 0.03 eV (2.3%), and more held layers by 0.10 eV (7.1%), where the percentages are of those energies' mean size. By rev-vdW-DF2's static energies this ending would take up more Si even at the film's Si-poor limit, so a lone fragment here binds to a face that would probably be partly covered.", "method": "Plane-wave PAW DFT. rev-vdW-DF2 made the structures and vibrations, from starts that learned potentials proposed, and r²SCAN+rVV10, optB88-vdW and RPBE are single points on those structures. optB88-vdW is close kin to rev-vdW-DF2, so their agreement shows little, and RPBE has no dispersion, so it binds large fragments too weakly. A star marks what is adsorbed. Each fragment is alone in its cell on a clean face, where a film that grows is crowded and rough. Energies are electronic, with no zero-point energy unless they say so. The slab is Zr30Si60, with its lowest 50 atoms held, in a cell of 1.53 nm² by 27.5 Å, with a dipole correction. Its k-mesh is 2×2 shifted for structures and 2×2 shifted for energies, which are extrapolated from a Gaussian smearing of 0.2 eV. Each energy had a search for lower electronic states. rev-vdW-DF2's also tested for a magnet, and the other methods have spin only where it found one. Free molecules and solids were relaxed in rev-vdW-DF2 too, in cells and meshes of their own, and each method has one cutoff for them and the slab. Atoms count as bonded within 1.22 times the sum of their covalent radii plus 0.1 Å, and hollows of different stacking aren't told apart. Wavenumbers are with the slab held still, so by the reduced mass the stretch of a bond to one of its atoms is too low, by up to about half where that atom is much the lighter.", "search": "The learned potential PET-MAD relaxed 112 starts, which were made by docking it at random sites. It then tried 96 changes to the lowest. Another learned potential relaxed 144 more starts. DFT relaxed 4 of the proposed structures.", "known_errors": ["Against 9 binding energies of H, O and small molecules on Ru, Rh and Ir, derived from measurements, the mean absolute error was 0.33 eV (29% of the mean size) in rev-vdW-DF2, 0.49 (43%) in r²SCAN+rVV10, 0.33 (29%) in optB88-vdW and 0.29 (25%) in RPBE. In rev-vdW-DF2, all of them were too strong. RPBE's error is mostly that of NH₃ and two alkanes, which it binds too weakly or not at all. In rev-vdW-DF2, 7 differences between them of over 0.2 eV (0.61 on average) were 25% off, and 100% had the right sign. So rev-vdW-DF2 missed our pass mark (0.2 eV and 25%, with differences under 50% off and 85% right in sign). Trends between faces are barely tested. No measured case had a halogen, a precursor or a large ligand, or was on Mo or a compound.", "In all 26 whole reactions that were checked against tabulated enthalpies (of metal halides, carbonyls and RuO₄), all four methods put the way from the gaseous precursor to the film too far uphill, by a mean 1.6 to 1.9 eV a molecule (47% to 57% of the mean size). Their spread doesn't show this error, and how it's shared among the steps is unknown.", "A random 75 early fragments were searched again, about three times as hard and from another seed. In rev-vdW-DF2 that found a state over 0.1 eV lower (3% of a mean formation energy) in 6 of them, by at most 0.8 eV. The larger ones among them had had about 50 to 65 starts on PET-MAD, where later ones have 112."], "first_starts_that_became_something_else_on_PET-MAD": {"Zr(cyclo[C(CH3)CH(CH2)CHCHCH])(CH3O)(MeCp)*": 16, "Zr(cyclo[C(CH3)CHCH(CH2)CHCH])(CH3O)(MeCp)*": 13, "Zr(CH3O)(MeCp)2* + CH2*": 2, "Zr(MeCp)2(CH2)* + CH3O*": 2, "others": 4}, "formation_energy_eV": {"reaction": "Zr(solid) + 14 CH4(g) + H2O(g) → Zr(CH3O)(MeCp)2(CH2)* + 19.5 H2(g)", "rev-vdW-DF2": 9.49, "r²SCAN+rVV10": 10.86, "optB88-vdW": 9.09, "RPBE": 13.54, "range": "4.45 eV, 41% of their mean size (1.77 eV without RPBE)", "signs": "agree"}, "in_rev-vdW-DF2": {"bonded": "C to 1 Si and 1 Zr", "bonds_to_the_slab_Å": {"C2–Si(s)": [1.89], "C2–Zr(s)": [2.54]}, "own_bonds_Å": {"Zr1–C2": 2.39, "Zr1–C9": 2.57, "C5–C9": 1.5, "Zr1–C10": 2.58, "C9–C10": 1.43, "Zr1–C12": 2.56, "C10–C12": 1.41, "Zr1–C14": 2.5, "C12–C14": 1.42, "Zr1–C16": 2.53, "C9–C16": 1.42, "C14–C16": 1.42, "Zr1–C22": 2.58, "C18–C22": 1.5, "Zr1–C23": 2.51, "C22–C23": 1.42, "Zr1–C25": 2.54, "C23–C25": 1.43, "Zr1–C27": 2.58, "C25–C27": 1.41, "Zr1–C29": 2.57, "C22–C29": 1.42, "C27–C29": 1.43, "Zr1–O35": 1.96, "C31–O35": 1.4}, "bader_charge_e": -0.68, "bader_charges_e": {"Zr1": 2.11, "C2": -1.24, "C5": 0.03, "C9": -0.13, "C10": -0.15, "C12": -0.12, "C14": -0.17, "C16": -0.15, "C18": 0.04, "C22": -0.09, "C23": -0.18, "C25": -0.15, "C27": -0.14, "C29": -0.16, "C31": 0.53, "O35": -1.15}, "work_function_eV": {"clean": 4.93, "with_it": 3.87}, "d_band_centre_of_the_bonded_atoms_when_clean_eV": 1.31, "largest_move_of_a_slab_atom_Å": 0.12, "wavenumbers_cm-1": "27 32 37 46 61 69 74 91 107 118 125 130 148 149 157 179 207 224 239 250 263 302 312 324 331 343 353 417 478 547 576 599 603 608 610 624 626 698 774 780 786 810 819 840 842 854 868 892 902 923 930 963 966 1012 1012 1013 1029 1032 1042 1055 1068 1091 1129 1138 1217 1223 1225 1240 1266 1347 1348 1363 1369 1380 1388 1396 1408 1416 1426 1427 1429 1440 1446 1448 1484 1486 2852 2873 2929 2930 2937 2943 2944 2977 2991 3005 3014 3090 3096 3111 3117 3119 3138 3142 3145", "poses_and_their_eV_above_it_on_the_structures_mesh": [["C to 1 Si and 1 Zr", 0.0], ["Zr to 1 Si and 1 Zr; C to 1 Si and 1 Zr; O to 1 Si", 0.19], ["C to 1 Si and 1 Zr; H to 1 Zr; O to 1 Si", 0.38]], "structure_Å": "Zr1 0.00 0.00 3.10; C2 0.97 0.50 0.97; H3 2.03 0.30 1.20; H4 0.73 1.59 0.99; C5 2.52 2.51 3.62; H6 2.75 3.54 3.91; H7 3.20 1.84 4.17; H8 2.75 2.42 2.55; C9 1.08 2.18 3.91; C10 -0.05 2.58 3.13; H11 -0.01 3.14 2.20; C12 -1.22 2.14 3.78; H13 -2.24 2.27 3.41; C14 -0.84 1.45 4.96; H15 -1.51 0.98 5.68; C16 0.58 1.50 5.05; H17 1.18 1.09 5.86; C18 -1.34 -3.19 4.02; H19 -1.90 -3.20 3.08; H20 -1.16 -4.24 4.31; H21 -1.98 -2.75 4.80; C22 -0.05 -2.46 3.89; C23 0.59 -1.66 4.88; H24 0.22 -1.49 5.88; C25 1.85 -1.21 4.36; H26 2.59 -0.62 4.88; C27 1.96 -1.68 3.03; H28 2.79 -1.52 2.35; C29 0.78 -2.43 2.74; H30 0.56 -2.93 1.80; C31 -3.20 -0.36 3.00; H32 -3.33 -0.19 4.08; H33 -3.65 0.50 2.46; H34 -3.76 -1.27 2.72; O35 -1.84 -0.49 2.66; Zr(s) 2.03 1.62 -1.05; Si(s) 0.21 -0.44 -0.47"}, "run_times": ["a search for a fragment's poses with the learned potential PET-MAD (125 atoms): 1,884 s on 16 vCPUs (Intel Xeon).", "relaxations with a learned potential, and not DFT (125 atoms): 50 s on one shared H100.", "rev-vdW-DF2 relaxation of a slab, 5 runs (90 to 125 atoms): 52 to 379 s each on 16 vCPUs (AMD EPYC).", "rev-vdW-DF2 single point on a slab, with a search for lower electronic states, 3 runs (90 to 125 atoms): 38 to 447 s each on 16 vCPUs (AMD EPYC, Intel Xeon).", "r²SCAN+rVV10 single point on a slab, with a search for lower electronic states, 2 runs (90 to 125 atoms): 129 to 135 s each on 16 vCPUs (AMD EPYC).", "optB88-vdW single point on a slab, with a search for lower electronic states, 2 runs (90 to 125 atoms): 42 to 46 s each on 16 vCPUs (AMD EPYC, Intel Xeon).", "RPBE single point on a slab, with a search for lower electronic states, 2 runs (90 to 125 atoms): 39 to 98 s each on 16 vCPUs (AMD EPYC, Intel Xeon).", "rev-vdW-DF2 force constants of an adsorbate by finite differences in the DFT code, 6 runs (125 atoms): 756 to 1,357 s each on 16 vCPUs (AMD EPYC, Intel Xeon)."]}